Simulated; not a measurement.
{"material": "amorphous SiO₂/largely crystalline HfO₂ with an oxide layer of Th, at 3.6×10¹⁴ cations/cm²", "family": "thinner and thicker dipole layers between amorphous silica and largely crystalline hafnia", "design": {"dopant": "Th", "codopant": null, "share": 50, "cations": 4}, "added_cations_1e14_per_cm2": {"Th": 3.63}, "method": "Learned potentials made this structure. NEP89 quenched the two films, and PET-MAD relaxed them, and then, with every mass set to 25 u, melted the middle of the stack at 5000 K, held it at 3200 K for 4.5 ps, cooled it to 1400 K in 9 ps and then to 100 K, and relaxed it. r²SCAN at 500 eV (PAW, Γ point, dipole correction) then relaxed it for up to 12 steps, towards 0.12 eV/Å. Atoms tagged 0 stayed where the potentials put them, and those tagged 2 moved as one body. The undoped stacks' and crystalline oxides' values were calculated beforehand in the DFT code, with the same PAW files. A threshold shift is the vacuum step of a blank, which is the same stack with a layer of HfO₂, less this stack's. The blank's layer has as many cations as this one. What HSE06 adds to the blank is taken from a blank with eight. No cell was tested for whether bonds still join the silica to the hafnia.", "check_against_measurements": "At this dose the method failed its check. With La, Al and Y, mean shifts from the blank were 0.165 V off, where predicting no shift gives 0.166, though the three came out in the measured order. From the stack with no layer, which wasn't the check's zero, they were 0.05 V off. The measured values were interpolated or scaled from other doses, and the other elements and quantities are unchecked at this one. No measured shift was compared for Th.", "limits": "There is no silicon channel, gate metal or fixed charge, and the layer was put at the interface by hand. The potentials have no explicit long-range electrostatics. PET-MAD's energies favour large dipoles more than r²SCAN's do, so it probably exaggerates differences between layers. The slab's free faces can set its gap. The melt's height is fixed by an assumed volume for each oxide, which the added thickness mostly repeats.", "note": "This is one small glass. Its step scatters from glass to glass by 0.6 to 1.2 V, depending on the layer, so only the mean of many is a prediction. A state's shares are as the DFT code divides it among the atoms, and another division would give other shares.", "zero_of_the_shifts": "The blank only adds HfO₂ to HfO₂, which should shift nothing, yet its vacuum step lies 0.21 ± 0.05 V from that of the stack with no layer, for an unknown cause. So the zero of these shifts is unsure by about that much, and those from the blank were mostly more negative than the measured ones.", "threshold_shift_of_all_cells_V": {"mean": -0.391, "standard_error": 0.071, "cells": 128, "mean_from_the_stack_with_no_layer": -0.178}, "r2SCAN": {"vacuum_step_hafnia_less_silica_eV": -1.192, "slab_gap_eV": 4.342, "highest_filled_state_shares": {"O": 0.94, "Si": 0.0, "Hf": 0.05, "Th": 0.0}, "lowest_empty_state_shares": {"O": 0.49, "Si": 0.01, "Hf": 0.47, "Th": 0.03}, "threshold_shift_V": -0.626, "largest_force_left_eV_per_angstrom": 0.081, "dopants": {"Th": {"effective_coordination_number": 5.43, "oxygen_bond_angstrom": 2.355, "share_of_its_oxygens_on_Si": 0.26, "share_of_its_oxygens_on_Hf": 0.74}}, "Si_O_Si_bridges": 45, "oxygens_on_one_Si": 6, "O_O_bonds": 0}, "structure_from_the_learned_potentials": {"cell_angstrom": [10.5, 10.5, 28.0], "elements": "O O O Si O O Si Si O O O O O O Si O O Si Si O O O Si O O Si Si Si Si O O O Si Si O O O O O O O O O Si O Si O O O O O O Si Si Si O Si O Si O Si O O Si O Si Si O O O O O O O Hf Hf O O O Hf O O O Hf O Hf Hf O O O O Hf O Hf O O Hf O Hf O Hf O O Hf O Hf O O O O O O Hf O O O O Hf Hf Hf O O O O O Hf O Hf O O O Hf Hf Hf O O Hf O Hf O O O O O O Th O O Th O O Th O O O Th", "tags": "010101000100110001111001111100000010100001110011001100111000000011110011212111122111122221111111211112222122122221112211222111121211211221221121111111111111", "positions_angstrom": [[1.491, 1.993, 8.637], [2.603, 3.756, 10.327], [9.067, 2.102, 5.131], [5.996, 8.582, 13.416], [9.126, 8.83, 7.289], [2.696, 5.873, 12.093], [10.117, 4.784, 8.013], [3.852, 3.66, 6.3], [1.049, 8.034, 7.356], [4.236, 9.277, 10.054], [8.272, 7.332, 5.289], [5.706, 0.946, 7.858], [7.566, 2.079, 9.595], [0.253, 10.13, 8.808], [5.2, 6.271, 6.915], [8.322, 10.027, 5.094], [3.523, 3.583, 7.86], [0.842, 0.862, 9.635], [2.19, 4.327, 11.774], [0.557, 4.347, 11.986], [8.801, 8.766, 11.416], [2.605, 4.09, 5.388], [10.39, 8.672, 8.292], [1.973, 0.236, 10.63], [9.002, 6.049, 11.409], [8.577, 1.921, 10.859], [7.526, 9.749, 11.164], [9.681, 4.592, 11.151], [1.323, 4.971, 5.762], [8.034, 4.657, 5.485], [4.728, 7.453, 5.909], [4.507, 6.543, 8.362], [7.152, 0.854, 8.609], [3.943, 8.838, 6.205], [2.601, 7.372, 9.99], [4.949, 4.838, 6.21], [10.094, 4.591, 9.592], [9.481, 3.463, 7.309], [6.614, 1.457, 5.412], [8.233, 0.871, 7.39], [0.058, 4.29, 5.023], [7.263, 10.025, 9.571], [7.442, 8.882, 14.132], [3.81, 7.974, 9.077], [1.112, 4.947, 7.391], [1.286, 8.006, 5.743], [10.098, 1.513, 10.456], [3.863, 1.517, 9.511], [4.82, 10.1, 5.778], [6.773, 6.34, 7.176], [8.671, 3.385, 11.557], [10.034, 7.623, 9.458], [9.26, 3.594, 5.692], [5.319, 1.043, 6.268], [2.899, 2.735, 9.074], [2.682, 8.534, 12.559], [3.641, 0.246, 10.541], [9.29, 6.03, 7.374], [9.034, 8.709, 5.664], [0.013, 8.662, 5.015], [8.076, 6.075, 6.292], [2.578, 8.879, 5.355], [1.52, 6.485, 5.266], [8.101, 0.973, 5.767], [6.272, 9.046, 11.859], [2.214, 7.389, 11.577], [9.678, 7.485, 11.018], [0.585, 7.482, 11.807], [3.565, 8.89, 7.784], [4.25, 2.17, 5.872], [4.305, 0.784, 11.891], [7.948, 0.725, 11.796], [6.942, 5.424, 22.279], [6.396, 0.105, 18.863], [4.23, 5.661, 22.378], [6.04, 8.589, 18.34], [2.052, 3.752, 18.765], [4.768, 2.74, 18.121], [1.256, 4.997, 15.765], [4.346, 1.759, 22.418], [8.254, 0.31, 22.421], [5.755, 5.178, 15.781], [6.82, 1.474, 14.945], [8.992, 10.114, 18.701], [10.279, 7.57, 14.8], [7.011, 7.352, 21.592], [1.448, 3.617, 20.809], [5.308, 7.374, 22.811], [0.028, 3.542, 22.398], [6.838, 3.12, 16.841], [8.306, 0.464, 16.992], [1.754, 5.451, 17.78], [0.997, 2.056, 16.688], [2.263, 9.116, 18.411], [8.468, 1.16, 19.988], [10.231, 6.074, 17.597], [9.604, 9.132, 22.214], [1.881, 7.097, 19.023], [5.495, 4.656, 17.69], [7.14, 4.373, 19.054], [6.127, 1.248, 17.165], [8.07, 8.11, 22.985], [8.357, 6.234, 20.448], [9.22, 5.161, 21.972], [5.737, 2.008, 20.985], [2.854, 2.139, 17.474], [2.76, 2.168, 21.336], [4.94, 5.448, 20.564], [2.547, 0.658, 18.792], [2.376, 5.074, 21.815], [3.025, 0.05, 22.578], [8.529, 9.065, 20.503], [6.432, 3.93, 20.83], [8.087, 5.505, 16.409], [3.219, 9.314, 20.286], [4.283, 0.82, 16.356], [10.303, 6.821, 22.458], [4.219, 8.988, 22.048], [9.903, 5.798, 15.57], [8.132, 10.47, 15.05], [4.677, 3.709, 22.893], [5.538, 0.069, 22.538], [8.065, 3.348, 21.877], [2.139, 9.535, 16.403], [8.143, 8.259, 18.12], [8.278, 6.191, 18.362], [2.218, 0.768, 14.087], [9.431, 1.853, 21.755], [5.668, 3.674, 13.781], [0.252, 0.404, 22.366], [3.646, 5.415, 17.17], [7.213, 3.867, 15.074], [6.874, 0.168, 20.912], [4.126, 9.21, 15.869], [2.76, 3.51, 13.034], [2.923, 7.402, 22.274], [1.733, 0.272, 20.845], [9.96, 0.348, 14.427], [1.34, 6.879, 21.067], [5.845, 8.823, 20.645], [0.428, 1.892, 20.327], [0.176, 5.216, 20.381], [0.882, 8.848, 21.181], [9.248, 4.039, 14.598], [3.18, 7.568, 15.102], [0.954, 2.599, 14.699], [5.445, 7.084, 13.606], [3.186, 3.021, 15.522], [1.203, 9.178, 14.234], [4.129, 8.448, 17.78], [4.949, 9.692, 14.072], [4.39, 1.712, 13.869], [6.215, 6.586, 18.256], [6.117, 9.523, 16.544], [0.363, 9.741, 18.766], [3.98, 5.565, 14.544]]}, "structure_after_r2SCAN": {"cell_angstrom": [10.5, 10.5, 28.0], "elements": "O O O Si O O Si Si O O O O O O Si O O Si Si O O O Si O O Si Si Si Si O O O Si Si O O O O O O O O O Si O Si O O O O O O Si Si Si O Si O Si O Si O O Si O Si Si O O O O O O O Hf Hf O O O Hf O O O Hf O Hf Hf O O O O Hf O Hf O O Hf O Hf O Hf O O Hf O Hf O O O O O O Hf O O O O Hf Hf Hf O O O O O Hf O Hf O O O Hf Hf Hf O O Hf O Hf O O O O O O Th O O Th O O Th O O O Th", "tags": "010101000100110001111001111100000010100001110011001100111000000011110011212111122111122221111111211112222122122221112211222111121211211221221121111111111111", "positions_angstrom": [[1.491, 1.993, 8.637], [2.672, 3.714, 10.338], [9.067, 2.102, 5.131], [6.243, 8.412, 13.352], [9.126, 8.83, 7.289], [2.774, 5.821, 12.069], [10.117, 4.784, 8.013], [3.852, 3.66, 6.3], [1.049, 8.034, 7.356], [4.282, 9.254, 10.034], [8.272, 7.332, 5.289], [5.706, 0.946, 7.858], [7.583, 2.079, 9.592], [0.258, 10.128, 8.815], [5.2, 6.271, 6.915], [8.322, 10.027, 5.094], [3.523, 3.583, 7.86], [0.864, 0.853, 9.643], [2.269, 4.276, 11.79], [0.635, 4.301, 11.958], [8.94, 8.813, 11.353], [2.605, 4.09, 5.388], [10.39, 8.672, 8.292], [2.014, 0.23, 10.624], [9.118, 6.061, 11.446], [8.603, 1.924, 10.852], [7.616, 9.728, 11.127], [9.747, 4.586, 11.159], [1.323, 4.971, 5.762], [8.034, 4.657, 5.485], [4.728, 7.453, 5.909], [4.507, 6.543, 8.362], [7.152, 0.854, 8.609], [3.943, 8.838, 6.205], [2.632, 7.353, 9.978], [4.949, 4.838, 6.21], [10.111, 4.583, 9.588], [9.481, 3.463, 7.309], [6.614, 1.457, 5.412], [8.233, 0.871, 7.39], [0.058, 4.29, 5.023], [7.299, 10.02, 9.547], [7.709, 8.708, 14.014], [3.829, 7.965, 9.068], [1.112, 4.947, 7.391], [1.286, 8.006, 5.743], [10.132, 1.51, 10.481], [3.881, 1.485, 9.477], [4.82, 10.1, 5.778], [6.773, 6.34, 7.176], [8.707, 3.393, 11.549], [10.099, 7.591, 9.449], [9.26, 3.594, 5.692], [5.319, 1.043, 6.268], [2.915, 2.712, 9.068], [2.885, 8.436, 12.554], [3.688, 0.222, 10.522], [9.29, 6.03, 7.374], [9.034, 8.709, 5.664], [0.013, 8.662, 5.015], [8.076, 6.075, 6.292], [2.578, 8.879, 5.355], [1.52, 6.485, 5.266], [8.101, 0.973, 5.767], [6.408, 8.928, 11.798], [2.317, 7.339, 11.574], [9.79, 7.496, 11.024], [0.7, 7.515, 11.812], [3.565, 8.89, 7.784], [4.25, 2.17, 5.872], [4.418, 0.723, 11.845], [7.979, 0.714, 11.779], [7.41, 5.288, 22.275], [6.832, -0.039, 18.857], [4.697, 5.525, 22.375], [6.48, 8.444, 18.332], [2.492, 3.604, 18.757], [5.177, 2.607, 18.1], [1.624, 4.823, 15.758], [4.814, 1.622, 22.414], [8.721, 0.173, 22.417], [6.12, 5.014, 15.731], [7.172, 1.274, 14.951], [9.427, 9.97, 18.688], [10.617, 7.433, 14.877], [7.479, 7.215, 21.589], [1.915, 3.481, 20.806], [5.776, 7.238, 22.808], [0.495, 3.405, 22.394], [7.249, 2.968, 16.818], [8.688, 0.295, 16.99], [2.153, 5.284, 17.773], [1.389, 1.925, 16.739], [2.694, 8.951, 18.427], [8.929, 1.021, 19.983], [10.629, 5.904, 17.606], [10.072, 8.995, 22.21], [2.319, 6.927, 19.012], [5.92, 4.522, 17.659], [7.571, 4.234, 19.037], [6.534, 1.104, 17.16], [8.538, 7.973, 22.982], [8.824, 6.098, 20.444], [9.688, 5.024, 21.969], [6.205, 1.871, 20.982], [3.267, 1.968, 17.466], [3.228, 2.031, 21.333], [5.408, 5.312, 20.56], [2.978, 0.499, 18.799], [2.843, 4.937, 21.812], [3.492, -0.086, 22.574], [8.997, 8.928, 20.5], [6.899, 3.793, 20.827], [8.453, 5.356, 16.423], [3.679, 9.166, 20.284], [4.681, 0.635, 16.374], [10.771, 6.684, 22.455], [4.687, 8.852, 22.044], [10.262, 5.647, 15.593], [8.415, 10.225, 15.069], [5.145, 3.572, 22.889], [6.005, -0.068, 22.535], [8.532, 3.212, 21.873], [2.564, 9.395, 16.429], [8.56, 8.107, 18.139], [8.689, 6.036, 18.368], [2.511, 0.661, 14.104], [9.899, 1.717, 21.752], [5.978, 3.45, 13.779], [0.72, 0.267, 22.362], [4.039, 5.245, 17.147], [7.556, 3.7, 15.038], [7.341, 0.032, 20.909], [4.521, 9.008, 15.891], [2.875, 3.47, 13.045], [3.391, 7.265, 22.27], [2.201, 0.135, 20.841], [10.25, 0.136, 14.465], [1.807, 6.742, 21.063], [6.312, 8.686, 20.641], [0.889, 1.757, 20.327], [0.637, 5.074, 20.382], [1.349, 8.711, 21.178], [9.603, 3.891, 14.596], [3.521, 7.391, 15.136], [1.258, 2.463, 14.739], [5.698, 6.914, 13.54], [3.556, 2.843, 15.49], [1.538, 9.069, 14.308], [4.563, 8.296, 17.798], [5.234, 9.531, 14.063], [4.708, 1.523, 13.879], [6.626, 6.439, 18.235], [6.557, 9.339, 16.5], [0.787, 9.566, 18.726], [4.268, 5.38, 14.574]]}, "run_times": ["melt and quench of 2 cells with the learned potential PET-MAD, 64 runs (156 atoms): 2,173 to 4,870 s each on 4 vCPUs (AMD EPYC, Intel Xeon).", "r²SCAN relaxation, 128 runs (156 atoms): 116 to 802 s each on 16 vCPUs (AMD EPYC, Intel Xeon).", "HSE06 single point, 4 runs (156 atoms): 356 to 681 s each on 16 vCPUs (AMD EPYC, Intel Xeon)."]}